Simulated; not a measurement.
{"formula": "Ir2Si", "space_group": "Pnma", "property": "phonon-limited electrical resistivity", "method": {"name": "Harmonic phonons and their coupling to the electrons by linear response in PBEsol, with spin–orbit coupling, and then the Boltzmann equation, whose result our own script scales to the converged plasma energy", "program": "dft", "known_error": "In our tests on 16 heavy metals it gave 0.6 to 1.3 times the measured resistivities, and typically 0.85 times."}, "notes": ["The mesh of phonons stands for a supercell 11 Å wide. The electrons' smearing of 0.4 eV, with which the phonons were calculated, can hide a weak charge-density wave. For the sums over the Fermi surface, the phonons and their coupling were interpolated onto a much denser mesh.", "The resistivity that is given without an axis is the inverse of the conductivity's mean over directions, the mean free path is a mean too, and the plasma energy a root mean square.", "The mean free path isn't scaled to the converged plasma energy, and its convergence with the mesh for the Fermi surface wasn't checked. With an eighth of the points on the mesh for the Fermi surface, the resistivity comes out within 1%, and the wire's differs by under 1%. The full mesh's density of states is within 3% of the converged one. The phonons' own mesh wasn't refined. At q = (0, 0, 0.5), q = (0, 0.5, 0.5), q = (0.5, 0, 0.5) and q = (0.5, 0.5, 0.5) in the reciprocal axes of the cell that is given, where a distortion would double the primitive cell, the phonons are merely interpolated, so an instability there could be missed.", "In our tests on 19 superconductors, which were without spin–orbit coupling, λ in PBEsol missed the value inferred from experiment by a factor of 1.4 on average.", "It's in PBEsol since we don't run r²SCAN's linear response with spin–orbit coupling.", "The remaining notes are on the crystal's structure and ground state.", "A real form can lie above another if it is made at high pressure or temperature. DFT can also misrank two forms, as r²SCAN puts rutile above anatase, and hcp Co above bcc."], "caution": "Some of these results are doubtful; see the notes after them.", "structure": {"cell": {"a": 5.281, "b": 3.985, "c": 7.669}, "sites": [["Ir", "4c", 0.0232, 0.25, 0.2], ["Ir", "4c", 0.1603, 0.25, 0.574], ["Si", "4c", 0.2063, 0.25, 0.8989]], "relaxed_in": "r²SCAN", "starting_structure": "a calculated one from the Materials Project"}, "values": {"resistivity_300K_microohm_cm": 66, "resistivity_by_axis_300K_microohm_cm": {"a": 58, "b": 56, "c": 99}, "resistivity_rise_300K_percent_per_K": 0.36, "resistivity_77K_microohm_cm": 11, "resistivity_of_8nm_wire_along_best_of_three_axes_300K_microohm_cm": 71, "current_weighted_mean_free_path_300K_nm": 3.3, "drude_lifetime_300K_fs": 10, "electronic_thermal_conductivity_by_wiedemann_franz_300K_W_per_m_K": 11, "plasma_energy_eV": 2.7, "plasma_energy_by_axis_eV": {"a": 2.9, "b": 3.0, "c": 2.1}, "root_mean_square_fermi_speed_1e6_m_per_s": 0.28, "states_of_both_spins_at_fermi_level_per_eV_per_atom": 0.48, "electron_phonon_coupling_lambda": 0.43, "transport_electron_phonon_coupling": 0.42, "phonon_energy_below_which_half_of_the_transport_coupling_lies_meV": 14, "phonon_energy_below_which_half_of_the_resistivity_at_77K_lies_meV": 13}, "ground_state": {"method": "r²SCAN", "program": "dft", "energy_above_hull_meV_per_atom": 75, "magnetic_order": "none"}, "notes_on_the_results": {"notes": ["The values aren't for the structure given, but for the one to which it relaxes again in PBEsol without spin–orbit coupling, where its volume is 0.8% smaller.", "In μΩ cm, the resistivity is 1207 times the transport coupling, λ_tr, over the square of the plasma energy in eV, times 0.96 for how fully 300 K excites the phonons, and times 1.00 for the rest: the current favours the states that scatter least, and the bands change within kT of the Fermi level. The rise with temperature and the value at 77 K are by Ziman's formula, which at 77 K lay 10 to 80% above the full Boltzmann equation in our tests.", "The wire is a square one along b, the best of three directions at right angles, whose walls scatter every electron diffusely. Wires in other directions may differ: in our two tests on cubic metals, they gave up to 7% more in NiAl, and about twice as much in ReO₃.", "The remaining notes are on the crystal's structure and ground state.", "Another structure of this formula, one from Alexandria in space group Fm-3m, lies 43 meV per atom below the crystal."]}, "run_times": {"this_property": ["PBEsol single point, 2 runs (12 atoms): 6 s (48 k-points) and 19 s (560 k-points) on 4 vCPUs (Intel Xeon).", "PBEsol relaxation (12 atoms, 240 k-points, 6 steps): 14 s on 16 vCPUs (Intel Xeon).", "PBEsol+SOC DFPT electron–phonon coupling with its ground state, Boltzmann resistivity and Eliashberg equations (12 atoms, 216 k-points, 8-point q-mesh, 4,096-point fine k- and q-mesh): 6.2 h on 60 vCPUs (Intel Xeon).", "Together these used 371 vCPU-hours."]}}